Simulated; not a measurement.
{"formula": "CsOCN", "space_group": "Ima2", "property": "spin–orbit splittings at the band edges", "method": {"name": "r²SCAN with spin–orbit coupling", "program": "dft", "known_error": "In our tests on 11 semiconductors with no atom heavier than tellurium, r²SCAN's split-off energies were typically 5% under the measured ones (in Carrier and Wei, arXiv:cond-mat/0403409), while its gaps are usually too narrow, and its spin splittings have had only one test against measurement (Sakano et al., arXiv:1205.3005)."}, "notes": ["The bands, and so the gap, were made self-consistent with spin–orbit coupling, with no atom moved.", "The remaining notes are on the crystal's structure and ground state.", "The gap in r²SCAN is typically 20 to 30% too narrow, by our tests."], "caution": "Some of these results are doubtful; see the notes after them.", "structure": {"cell": {"a": 8.002, "b": 6.498, "c": 6.57}, "sites": [["Cs", "4a", 0, 0, 0], ["C", "4b", 0.25, -0.001, 0.4986], ["O", "4b", 0.25, 0.6318, 0.1316], ["N", "4b", 0.25, 0.1258, 0.3683]], "relaxed_in": "r²SCAN", "starting_structure": "a calculated one from the Materials Project"}, "values": {"r²SCAN_gap_without_the_coupling_eV": 5.09, "r²SCAN_gap_with_the_coupling_eV": 5.06, "valence_top_at": "Γ", "conduction_bottom_at": "Γ", "valence_spin_splitting_meV": 0, "valence_spin_splitting_coefficient_α_eV_Å": "under 0.05", "conduction_spin_splitting_meV": 0, "conduction_spin_splitting_coefficient_α_eV_Å": "under 0.05"}, "ground_state": {"method": "r²SCAN", "program": "dft", "energy_above_hull_meV_per_atom": 13, "magnetic_order": "none"}, "notes_on_the_results": {"notes": ["Without the coupling, the valence edge at Γ has three levels within 79 meV. With it, the second pair of levels there lies 38 meV lower than the first, and the third 108 meV lower. The closest fit to one threefold level has a split-off energy of 59 meV. That doesn't count as a value, since without the coupling another level lies only 18 meV beyond them, and may be among those pairs.", "Without the coupling, the conduction edge isn't a threefold level that lies clear of the other bands, so it gets no split-off energy.", "Spins at the valence edge: the band's two branches lie within 1 meV of each other. Near Γ they have no splitting that is linear in k, or one with a coefficient under 0.05 eV Å. The fit gives about 0.013, which is too small to be resolved here.", "Spins at the conduction edge: the band's two branches lie within 1 meV of each other. Near Γ they have no splitting that is linear in k, or one with a coefficient under 0.05 eV Å. The fit gives about 0.016, which is too small to be resolved here.", "The remaining notes are on the crystal's structure and ground state.", "The crystal lies 13 meV per atom above another structure of this formula, one from our own calculations in space group R3c."]}, "run_times": {"this_property": ["r²SCAN+SOC single point with band energies (8 atoms, 4×4×4 k-mesh, with a search for the band edges over many further k-points): 12 s on 16 vCPUs (AMD EPYC)."]}}